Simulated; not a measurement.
{"formula": "Cm", "space_group": "Fm-3m", "property": "optical response and colour of a metal", "method": {"name": "r²SCAN", "program": "dft", "known_error": "In our tests on 21 metals, its reflectance near 633 nm missed the measured one by 4 percentage points in the median, but by 19 to 28 in copper, TiN and AuAl₂, and in an earlier test by 38 in VN."}, "notes": ["The spectrum is that of independent particles, without local fields or spin–orbit coupling. The free electrons' damping isn't calculated, but taken as 0.1 eV. The transitions between bands are smeared by 0.1 eV, and their lifetimes, which would smooth peaks and dips, are left out.", "A reflectance is a flat surface's at normal incidence, and the colour is that of its mirror reflection in daylight. They and ε are means over polarisations. The film is free-standing and has that mean ε, and the sunlight is AM1.5G. The sphere is far smaller than the wavelength, and a value for a range is a mean over photon energy.", "The lowest plasmon is taken as the first energy at which ε₁ rises through zero with an ε₂ under 2, or under 5 if that zero is sharp. The strongest peak of energy loss can lie far higher. Over 8 eV ε₁ often grazes zero, so the plasmon can be many eV wide, and another zero could have counted. Its energy hasn't been tested against measurement.", "The remaining notes are on the crystal's structure and ground state.", "r²SCAN can choose the wrong magnetic order in a metal."], "caution": "Some of these results are doubtful; see the notes after them.", "values": {"unscreened_plasma_energy_of_free_electrons_eV": 3.98, "polarisation_of_plasmon_and_onset": "in the direction in which the crystal conducts best", "lowest_plasmon_eV": 12.06, "interband_onset_eV": null, "reflectance_percent": {"450 nm": 56, "550 nm": 61, "633 nm": 63, "650 nm": 64}, "permittivity_at_633_nm": {"ε1": -7.9, "ε2": 22}, "interband_ε2": {"0.5 eV": 72, "0.75 eV": 32, "1 eV": 31, "1.25 eV": 36, "1.5 eV": 40, "2 eV": 21, "3 eV": 12, "5 eV": 6.6}, "plasmonic_quality_−ε1/ε2_at_633_nm": 0.37, "colour_CIELAB": {"L*": 82, "a*": 0, "b*": 4, "C*": 4}, "sunlight_absorbed_by_an_opaque_piece_percent": 37, "daylight_through_a_10_nm_film_percent": 22, "width_of_hyperbolic_range_eV": null, "absorption_of_a_small_sphere_in_water_um2_per_um3": {"400 to 700 nm": 16, "700 to 1350 nm": 3.9}, "mean_interband_ε2_from_800_to_2500_nm": 38}, "structure": {"cell": {"a": 4.999}, "sites": [["Cm", "4a", 0, 0, 0]], "relaxed_in": "r²SCAN", "starting_structure": "a guess, made by putting other elements into another crystal's structure, with its cell estimated from like compounds, by learned potentials and a fit to DFT's volumes"}, "ground_state": {"method": "r²SCAN", "program": "dft", "energy_above_hull_meV_per_atom": 0, "magnetic_order": "antiferromagnetic"}, "notes_on_the_results": {"notes": ["The DFT code found the electrons' ground state again for the spectrum, with its own PAW datasets, at the structure that an earlier build had relaxed. The spectrum's ε₁ includes, at each photon energy, the part from the empty bands above those that are summed, and from the atoms' cores where their datasets allow that.", "The free electrons' plasma energy is 3.98 eV (4.2 at 27° from b, 4.2 at 27° from a and 3.5 along c). The plasmon is given for light polarised in the direction in which the crystal conducts best. That polarisation's ε₁ first rises through zero at 0.89 eV, but with an ε₂ of 30 that is too damped to count as a plasmon. The lowest zero that is sharp, or has little loss, is the plasmon at 12.06 eV.", "Up to 8 eV, the mean ε₂ of the transitions between bands has a local peak of 39 at 1.4 eV. For light polarised in the direction in which the crystal conducts best, the ε₂ of the transitions between bands is already over 1 at 0.3 eV, the lowest energy that is looked at, so no onset is given. A clear window, in which it stays under 1 just above the plasmon, is looked for only where the plasmon lies under 5 eV.", "At 633 nm, depending on the polarisation, the reflectance runs from 61 to 64%, a contrast of 3 points.", "The absorption of a small sphere of it in water has no strong, clear peak between 0.5 and 5 eV, but rises to 80 μm² per μm³ by 5 eV. The sphere's plasmon needs ε₁ near −3.5 and a small ε₂.", "From 1.27 eV to 1.51 eV, ε₁ is negative for one polarisation and positive for another, and that is the widest of several such stretches. But to count as hyperbolic it has to be larger in size than ε₂ in both, and no such range is 0.05 eV wide. Within that stretch it comes nearest at 1.41 eV, where ε is −7.1 + 38i along c and 7.3 + 39i at 3° from a.", "These are the figures of the magnetic order that is given, and can change much with that order. The plasma energy and colour can be far off if the moments are false. Correlation, which makes the electrons of a narrow f band heavier, is left out, so the real plasma energies are probably lower. Its magnetic order, with its orbitals, has less symmetry than the structure, and so adds to any difference between polarisations. Domains, or warmth, would average that part out. r²SCAN misplaces the f levels of Cm, so the transitions from or to them are unreliable.", "The order of its spins splits polarisations that the structure makes alike, so its contrast between polarisations and any hyperbolic range may owe something to that order, and aren't given as values.", "The remaining notes are on the crystal's structure and ground state.", "In its magnetic order, a distortion strains the crystal by up to 0.8%, which is averaged out in the structure that is given."]}, "run_times": {"this_property": ["r²SCAN single point with independent-particle optics (4 atoms, 2,048 k-points, 85 empty bands, k·p interpolation between the k-points, spin-polarised): 55 s on 16 vCPUs (Intel Xeon)."]}}